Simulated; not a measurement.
{"formula": "WS2", "space_group": "P6_3/mmc", "property": "point defect", "of": {"defect": "interstitial Si"}, "method": {"name": "DD-RSH-CAM supercell at one k-point, with the atoms relaxed from where r²SCAN+rVV10 left them after a search in PBEsol, and corrected for its size, with r²SCAN+rVV10's changes of energy in a larger supercell of 114 atoms", "program": "VASP 6.6.1, with our DFT code for the band gap and the permittivities, and pydefect 0.10.1 for the correction", "known_error": "This sort of defect wasn't checked systematically, but donors' levels deeper than 0.1 eV were 0.4 eV from measured ones on average, and anion vacancies' 0.2 eV; those tests had no larger supercell and no relaxation in the hybrid. This method failed a later check on impurities of many sorts, though it would have passed without the cases in Ge. It missed 6 of 24 measured levels, and we allowed at most a fifth. With each missed one put at a band edge, it was off by 19% of the gap on average, and a guess of mid-gap by 28%. That leaves out 82 more, which it hadn't settled or hadn't been run for. Of the 17 in hosts other than Ge it missed 3, and was off by 14%, against that guess's 25%."}, "notes": ["Charges from +4 to −2 were calculated, in a supercell of 54 atoms whose images lie 9.5 Å apart. There, at one mean-value k-point, away from Γ, VASP relaxed 30 defect structures with PBEsol, and then, with r²SCAN+rVV10, the best at each charge that the defect held. A relaxation stops, often at its first step in the second functional, once it is predicted to gain under 4 meV more in the first or 8 meV in the second, and that gain is counted. One that runs out of steps may have up to 50 meV left. The size correction (after Kumagai and Oba) uses a static permittivity of 5.4 to 13.3 by axis.", "Each charge's spin was chosen at a k-point that splits degenerate levels, and in PBEsol unless another came close there, so a higher one may be the true one. Only its likeliest places were calculated, so a lower one may have been missed. Only the nearest neighbours are listed, so longer bonds may be left out.", "The remaining notes are on the crystal's structure and ground state.", "The gap in r²SCAN+rVV10 is typically 20 to 30% too narrow, by our tests."], "caution": "Some of these results are doubtful; see the notes after them.", "structure": {"cell": {"a": 3.17, "c": 12.492}, "sites": [["W", "2c", "1/3", "2/3", 0.25], ["S", "4f", "1/3", "2/3", 0.6249]], "relaxed_in": "r²SCAN+rVV10", "starting_structure": "a measured one from the Crystallography Open Database"}, "values": {"host_band_gap_eV": 1.62, "stable_charges": null, "transition_levels": [{"charges": "+2/+1", "above_valence_band_eV": 0.9, "below_conduction_band_eV": 0.71}, {"charges": "+1/-2", "above_valence_band_eV": null, "below_conduction_band_eV": null}]}, "ground_state": {"method": "r²SCAN+rVV10", "program": "our DFT code", "energy_above_hull_meV_per_atom": 0, "magnetic_order": "none"}, "notes_on_the_results": {"notes": ["VASP then relaxed the perfect cell and five of the defect's structures in DD-RSH-CAM, on the same lattice but without dispersion forces. The perfect cell's atoms moved by up to 0.02 Å, which gained 0.17 eV, and the defect's structures were given the same moves beforehand. The valence-band top is the perfect cell's highest level, moved by r²SCAN's step from its k-point to the true top. The gap of 1.62 eV is DD-RSH-CAM's by our DFT code on r²SCAN's structure, plus the 0.01 eV by which relaxing widened it at the cell's k-point. These values leave out spin–orbit coupling, which narrows the ground state's gap by 0.05 eV. DD-RSH-CAM's share of exact exchange falls from 100% at short range to 9% at long range, which is the inverse of the crystal's electronic permittivity, and is half way between at 0.3 Å. Where a band edge is made of d levels whose shell isn't full, DD-RSH-CAM's gap can be far too wide: by 1 to 3 eV in the monoxides from MnO to NiO (Liu et al., 2020, J. Phys.: Condens. Matter 32, 015502). In our tests it is 0.7 eV too wide in TiO₂, whose shell is empty, and in LiCoO₂, whose cobalt has no moment, it is 6.5 eV where HSE06 gives 4.2.", "The study in r²SCAN has these doubts. The closed shell at a charge of 0 came out unstable beside a stable open one, from whose structure it wasn't started. So a lower form or spin of it may have been missed, and its energy and levels aren't settled. That charge may be the lowest in mid-gap, so the energy there isn't settled. The hybrid started only from its structures, so a level beside a charge of 0 isn't settled here either.", "With r²SCAN+rVV10, VASP also relaxed the states that are stable or nearly so in a larger supercell, of 114 atoms whose images lie 13.8 Å apart, and corrected them likewise. That changed their energies by +0.16 eV at +2, −0.03 eV at +1, −0.09 eV at 0, +0.01 eV at −1 and +0.07 eV at −2. DD-RSH-CAM wasn't run in that cell, and its energies at those charges are given the same changes. A still larger cell might move a level by up to as much again, either way.", "As the Fermi level rises through the gap, the defect's charge seems to go from +2 to +1, then −2. (+2/+1) lies 0.90 eV above the valence-band top and 0.71 eV below the conduction-band bottom. (+1/−2) isn't settled, and came out 1.05 eV above the valence-band top and 0.57 eV below the conduction-band bottom. It takes more than one electron at once (negative U), and there the charge 0 lies 0.21 eV higher and −1 lies 0.19 eV higher.", "Counting from the valence-band top, the study from r²SCAN+rVV10's energies, in HSE06's gap of 1.6 eV, has (+2/+1) at 0.82 eV; (+1/−2) at 1.05 eV. That puts (+2/+1) 0.76 eV and (+1/−2) 0.53 eV below HSE06's conduction-band bottom. Not all of that study's levels are settled.", "At a charge of +2, it has 6 S at 2.45 Å. At a charge of +1, with one unpaired electron and 63% of the atoms' spin on four W and one Si, it has 6 S at 2.45 Å. At a charge of −2, it has 1 S at 1.93 Å, and one S atom has moved 1.3 Å away from it.", "The defect's own relaxation in DD-RSH-CAM gained 0.00 eV at +2, 0.00 eV at +1, 0.01 eV at 0, 0.01 eV at −1 and 0.02 eV at −2.", "The following capture's numbers are only for information, and aren't settled, since one of its two states isn't counted as stable. At a charge of −2 the defect can capture a hole from the valence-band top, which frees 0.86 eV. The atoms then move, by 2.9 amu^½ Å in mass-weighted distance, and give 0.12 eV to phonons, so the emission peaks at 0.74 eV. By the forces that set off that motion, the phonons' mean energy is 23 meV, and so the Huang–Rhys factor is 5.0. That makes the band 0.12 eV wide at half its height in the cold, and 0.19 eV at 300 K. The two states' parabolas cross 1.2 eV up, which is the classical barrier to capture without light. Any error in DD-RSH-CAM's gap passes into these energies. This capture is at the level (−1/−2), 0.86 eV above the valence-band top and 0.76 eV below the conduction-band bottom. That isn't among the levels above, since the state at a charge of −1 misses being stable by 0.19 eV where it comes nearest. In that state, with one unpaired electron and 70% of the atoms' spin on one S and two W, it has 1 S at 1.94 Å and 1 W at 2.36 Å, and one S atom has moved 1.4 Å away from it.", "At a charge of 0 at least one starting structure didn't settle, or rearranged the whole cell, and is left out.", "This defect has no settled list of stable charges in r²SCAN+rVV10, HSE06 or DD-RSH-CAM, so the functionals aren't compared on those, or on whether it has donor or acceptor levels. The one level that can be compared is (+2/+1): r²SCAN+rVV10, HSE06 and DD-RSH-CAM put it 52%, 57% and 56% of the way up their gaps, and differ by 5% of the gap. Levels that aren't settled in r²SCAN+rVV10, HSE06 or DD-RSH-CAM are left out of this comparison, and the functionals may differ more on those. These results aren't independent: each hybrid starts from r²SCAN+rVV10's structures and spins and tries no other charge, and r²SCAN+rVV10 takes HSE06's band edges.", "Across a series of dopants between the atoms in this crystal, r²SCAN+rVV10, HSE06 and DD-RSH-CAM only partly agree on the trend of the levels that all three give as values. Among 6 dopants, 10 pairs of those levels have the same charges and lie at least 5% of the gap apart in some functional, and all three put 7 of these pairs in the same order. That leaves out any level that one of them doesn't settle, on which they may agree less. On whether a dopant can turn positive, negative, both or neither anywhere in the gap, they agree for 10 of the 11 whose stable charges all three give."]}, "run_times": {"this_property": ["Our DFT code, r²SCAN DFPT permittivity and Born charges with their ground state (6 atoms, 243 k-points, further k-points of its own for the field's response): 30 s on 4 vCPUs (AMD EPYC).", "Our DFT code, RPA@r²SCAN dielectric matrix at one q-point with its ground state (6 atoms, 9 k-points, 976 empty bands, 150 eV screening cutoff): 7 s on 16 vCPUs (AMD EPYC).", "Our DFT code, DD-RSH-CAM single point (6 atoms, 243 k-points): 22 s on 16 vCPUs (AMD EPYC).", "Our DFT code, DD-RSH-CAM's screened stand-in single point with band energies (6 atoms, 243 k-points, bands at 4 k-points): 52 s on 16 vCPUs (AMD EPYC).", "Our DFT code, r²SCAN single point, 2 runs (6 atoms): 5 s (98 k-points) and 5 s (432 k-points) on 4 vCPUs (AMD EPYC).", "Our DFT code, r²SCAN single point with band energies, 4 runs (6 atoms): from 4 s (98 k-points, bands at 7 k-points) to 5 s (98 k-points, bands at 21 k-points) on 4 vCPUs (AMD EPYC), summing to 18 s.", "Our DFT code, HSE06 single point with band energies (6 atoms, 243 k-points, bands at 4 k-points): 33 s on 16 vCPUs (AMD EPYC).", "Our DFT code, r²SCAN DFPT Γ-point phonons, permittivity and Born charges with their ground state (6 atoms, 243 k-points, further k-points of its own for the field's response): 18 s on 16 vCPUs (AMD EPYC).", "pydefect, finite-size charge corrections, 38 runs: 2 to 4 s each on 4 vCPUs (AMD EPYC), summing to 88 s.", "Its runs, timed or not, include those on the perfect crystal, and the semilocal search for the defect's structures."]}}